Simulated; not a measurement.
{"formula": "CsYbI3", "space_group": "Pnma", "property": "band gap under pressure", "method": {"name": "r²SCAN+rVV10, from cells of slightly less and more volume with the shape and atoms relaxed, at 0 K", "program": "dft", "known_error": "In our tests of r²SCAN on nine mostly stiff crystals without moments, the gap's dE/d ln V was on average 1.0 eV from the measured one and its dE/dP 7 meV per GPa, though a soft crystal's error per GPa can be many times that."}, "notes": ["The slopes leave out spin–orbit coupling, which can change them.", "The remaining notes are on the crystal's structure and ground state.", "r²SCAN binds trivalent Yb too weakly, by about 0.6 eV for each Yb atom beyond its usual error, and divalent YbCl₂ by 0.4, in our tests against measurement.", "r²SCAN puts ytterbium's filled 4f states too high, so the real gap may be much wider than r²SCAN's.", "With spin–orbit coupling a gap in r²SCAN+rVV10 is usually too narrow, so it needn't be nearer the real one than the gap without."], "caution": "Some of these results are doubtful; see the notes after them.", "structure": {"cell": {"a": 8.636, "b": 12.192, "c": 8.382}, "sites": [["Cs", "4c", 0.0601, 0.25, 0.4805], ["Yb", "4a", 0, 0, 0], ["I", "4c", 0.5016, 0.25, 0.5598], ["I", "8d", 0.2021, 0.5296, 0.6998]], "relaxed_in": "r²SCAN+rVV10", "starting_structure": "a calculated one from the Materials Project"}, "values": {"gap_slope_with_pressure_meV_per_GPa": null, "gap_slope_with_log_volume_eV": null, "least_direct_gap_slope_with_log_volume_eV": null, "hydrostatic_bulk_modulus_GPa": 18.3}, "ground_state": {"method": "r²SCAN+rVV10", "program": "dft", "energy_above_hull_meV_per_atom": 18, "band_gap_eV": 1.34, "band_gap_with_spin_orbit_eV": 0.77, "magnetic_order": "none"}, "notes_on_the_results": {"notes": ["With 2% less and more volume (steps of 0.02 in ln V), and the shape and atoms relaxed, the pressure changes by +0.38 and −0.35 GPa, which is a bulk modulus of 18.3 GPa. Each 1% of volume changes a by 0.24%, b by 0.23% and c by 0.52%.", "The r²SCAN+rVV10 gap changes by −35 meV when squeezed and by +13 meV when stretched. Those make no single slope. The squeezed side alone gives a dE/d ln V of 1.74 eV and the stretched side 0.65, and neither counts as a result.", "The least direct gap changes by −35 meV when squeezed and by +13 meV when stretched. Those make no single slope. The squeezed side alone gives a dE/d ln V of 1.74 eV and the stretched side 0.65, and neither counts as a result.", "The remaining notes are on the crystal's structure and ground state.", "The crystal lies 18 meV per atom above another structure of this formula, one from our own calculations in space group Pnma too but with its atoms arranged differently.", "The ground state's band edges weren't searched for again with spin–orbit coupling, so its gap with that may be too wide."]}, "run_times": {"this_property": ["r²SCAN+rVV10 relaxation in a fixed cell, 6 runs (20 atoms, 54 k-points): from 12 s (1 step) to 68 s (3 steps) on 16 vCPUs, summing to 2.9 min.", "r²SCAN+rVV10 single point with band energies, 3 runs (20 atoms, 18 k-points, bands at 19 k-points): 11 to 31 s each on 16 vCPUs, summing to 63 s.", "Together these used 63 vCPU-minutes."]}}